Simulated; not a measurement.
{"formula": "CaLa2Y4", "space_group": "R-3m", "property": "a calculation that gave no result", "of": {"calculation": "a calculation of field gradients", "settings": {"element": "La", "spin_orbit": false}}, "method": {"name": "a calculation of field gradients, for the crystal as relaxed in r²SCAN", "program": "dft"}, "notes": ["The remaining notes are on the crystal's structure and ground state.", "r²SCAN can give a metal moments that are too large, or that the real one lacks, and can choose the wrong order."], "caution": "The crystal's structure or ground state is in some doubt; see the notes after the results.", "structure": {"cell": {"a": 3.704, "c": 63.612}, "sites": [["Ca", "3a", 0, 0, 0], ["La", "6c", 0, 0, 0.4299], ["Y", "6c", 0, 0, 0.144], ["Y", "6c", 0, 0, 0.2827]], "relaxed_in": "r²SCAN", "starting_structure": "a calculated one from the Alexandria database"}, "ground_state": {"method": "r²SCAN", "program": "dft", "energy_above_hull_meV_per_atom": 43, "magnetic_order": "antiferromagnetic", "kind_of_order_is_decided_in_this_method": false}, "notes_on_the_results": {"notes": ["The electrons settled in another state when they were calculated again.", "The remaining notes are on the crystal's structure and ground state.", "The magnetic order is undecided, since the lowest states are too close to rank with confidence."]}, "run_times": {"this_calculation": ["r²SCAN single point with electric field gradients, 2 runs (14 atoms, 484 k-points, spin-polarised): 14 min each on 16 vCPUs (AMD EPYC)."]}}